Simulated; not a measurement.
{"formula": "Tb2Co2I", "space_group": "P6_3/mmc", "property": "electric field gradients and quadrupole couplings", "method": {"name": "r²SCAN", "program": "our DFT code", "known_error": "In our tests on 74 crystals, none a known magnet or with a U, 83 quadrupole couplings lay typically 10% from the measured ones, but small ones can be far off, and in four salts with nearly degenerate d orbitals Fe's Mössbauer splittings were mostly 1.6 to 3 times too large."}, "notes": ["The gradients are for atoms at rest. Vzz is the tensor's principal value of largest size. A coupling is the size of eQVzz/h, for the isotope's tabulated quadrupole moment Q (Stone, IAEA, INDC(NDS)-0833, 2021).", "Spin–orbit coupling is left out, which can move the gradients at and beside I. In our tests it moved some heavy elements' by next to nothing, and Bi's in Bi₂Se₃ by over half.", "The gradients are those of the magnetic state, whose order, uneven filling of the orbitals or slight distortion can give a site a gradient or an asymmetry that the structure's symmetry forbids. Where it makes a site's atoms differ, the largest is given. An NQR line leaves out the hyperfine field of that order, which would split it.", "In our tests on five metals of lanthanides with 4f in the core, each relaxed in both codes, our DFT code's and VASP's gradients at atoms other than the lanthanide and Pt differed by up to a quarter, and small ones and their asymmetries by more.", "Any hyperfine field from the 4f moments of Tb is left out.", "The remaining notes are on the crystal's structure and ground state.", "Tb is calculated as trivalent, with its 4f electrons held in the core, so their moment and levels are left out. Its PAW file is pslibrary's, regenerated with an added f projector that was set by agreement with VASP.", "The ground state's values with spin–orbit coupling are our DFT code's without it, plus the changes that VASP finds in r²SCAN, since our DFT code can't add it with our PAW files that hold 4f electrons in the core.", "r²SCAN can give a metal moments that are too large, or that the real one lacks, and can choose the wrong order."], "caution": "Some of these results are doubtful; see the notes after them.", "values": {"sites": {"Tb": {"Vzz_1e21_V_per_m2": null}, "Co": {"Vzz_1e21_V_per_m2": 3.81, "asymmetry": 0.0, "isotope": "59Co", "quadrupole_coupling_size_MHz": 38.7, "highest_NQR_line_MHz": 8.3}, "I": {"Vzz_1e21_V_per_m2": 13.8, "asymmetry": 0.0, "Vzz_axis": "along c", "isotope": "127I", "quadrupole_coupling_size_MHz": 230, "highest_NQR_line_MHz": 68.9}}}, "structure": {"cell": {"a": 3.988, "c": 16.987}, "sites": [["Tb", "4e", 0, 0, 0.105], ["Co", "4f", "1/3", "2/3", 0.5041], ["I", "2c", "1/3", "2/3", 0.25]], "relaxed_in": "r²SCAN", "starting_structure": "a calculated one from the Materials Project"}, "ground_state": {"method": "r²SCAN", "program": "our DFT code", "energy_above_hull_meV_per_atom": 0, "magnetic_order_without_4f_moments": "ferromagnetic", "kind_of_order_is_decided_in_this_method": false}, "notes_on_the_results": {"notes": ["In 10²¹ V/m², Vzz comes out as +2.83 (asymmetry 0.00) at Tb. That isn't given as a value, since the 4f electrons are frozen as a round shell, which leaves out their own gradient.", "By Löwdin's projections, I's p orbital along the axis of Vzz holds 1.70 electrons, and the two across it 1.80 each on average. These counts move charge from anions to cations, so they compare only between sites with like neighbours, and to about 0.03 electron. In our tests an imbalance of under 0.2 electron followed the gradient poorly.", "At Co, a coarser mesh of k-points may change the gradient by up to a quarter, or by 0.04 × 10²¹ V/m² where it is small.", "The remaining notes are on the crystal's structure and ground state.", "The magnetic order is undecided, since the lowest states are too close to rank with confidence."]}, "run_times": {"this_property": ["Our DFT code, r²SCAN single point with electric field gradients, 2 runs (10 atoms, spin-polarised): 38 s (1,024 k-points) and 77 s (2,205 k-points) on 16 vCPUs (AMD EPYC).", "Our DFT code, r²SCAN single point (10 atoms, 441 k-points, spin-polarised): 2.0 min on 4 vCPUs (AMD EPYC).", "Together these used 39 vCPU-minutes."]}}